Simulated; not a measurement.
{"formula": "Ba3Ho4O9", "space_group": "R32", "property": "phonon spectrum", "method": {"name": "harmonic phonons by finite displacements in r²SCAN", "program": "Our DFT code for the forces and phonopy 4.13 for the interpolation, with our own scripts for the force constants and sums", "known_error": "In our tests of r²SCAN, 11 of 136 crystals with a measured structure had an imaginary mode, and in 7 crystals whose lowest mode was at 20i to 73i cm⁻¹, VASP's lay within 9 cm⁻¹ of it."}, "notes": ["The force constants are from frozen waves at 4 distinct wavevectors, on a superlattice that is at least 12 Å across.", "The LO–TO splitting is from Born charges and ε∞ found by perturbation theory in our DFT code with r²SCAN.", "The optical frequencies at Γ are without the shift of the longitudinal modes.", "The zone's boundary is listed only where a wave doubles the cell.", "The dispersion's lines are in the reciprocal axes of the conventional cell, and run from Γ up to the wave that doubles the primitive cell. A point with * is interpolated, which is least sure for the lowest branches, and can make a real mode imaginary. At ζ = 0 the longitudinal modes have their shift for that direction.", "A negative frequency is an imaginary one.", "Wavevectors q are in the reciprocal axes of the conventional cell.", "Our tests of these vibrations against measurement had no crystal with a partly filled 4f shell in the core.", "The remaining notes are on the crystal's structure and ground state.", "Ho is calculated as trivalent, with its 4f electrons held in the core, so their moment and levels are left out. Its PAW file is pslibrary's, regenerated with an added f projector that was set by agreement with VASP.", "The gap in r²SCAN is usually too narrow, but the 4f levels that are left out, above all Pr's and Tb's, can really lie inside a wide gap, and make the real one narrower still."], "caution": "Some of these results are doubtful; see the notes after them.", "structure": {"cell": {"a": 6.066, "c": 25.263}, "sites": [["Ba", "3a", 0, 0, 0], ["Ba", "6c", 0, 0, 0.4174], ["Ho", "6c", 0, 0, 0.1568], ["Ho", "6c", 0, 0, 0.2819], ["O", "9d", 0.4393, 0, 0], ["O", "18f", 0.0135, 0.5643, 0.4438]], "relaxed_in": "r²SCAN", "starting_structure": "a calculated one from the Materials Project"}, "values": {"has_imaginary_modes": true, "most_imaginary_frequency_cm-1": -11, "most_imaginary_at": "q = (0, 1/2, 1)", "highest_frequency_cm-1": 680, "optical_frequencies_at_gamma_cm-1": [18, 75, 75, 79, 79, 105, 105, 105, 108, 125, 130, 133, 133, 138, 138, 162, 162, 185, 190, 190, 190, 192, 205, 205, 220, 220, 232, 244, 275, 275, 322, 322, 336, 336, 394, 396, 447, 447, 496, 496, 507, 507, 554, 620, 679], "highest_longitudinal_frequency_at_gamma_cm-1": 680, "frequencies_at_zone_boundary_cm-1": {"q = (0, 1/2, 1)": [-11, 25, 47, 58, 71, 76, 77, 85, 88, 103, 105, 108, 130, 131, 139, 142, 142, 151, 159, 170, 176, 177, 188, 204, 212, 222, 239, 244, 256, 260, 268, 273, 282, 324, 327, 340, 364, 393, 401, 443, 482, 494, 500, 506, 568, 587, 623, 655], "q = (1/2, 0, 1/2)": [12, 34, 43, 66, 72, 77, 80, 83, 84, 99, 111, 117, 120, 124, 128, 142, 147, 149, 158, 169, 175, 188, 191, 203, 206, 228, 230, 234, 254, 255, 275, 280, 306, 323, 328, 338, 374, 384, 399, 457, 471, 482, 490, 517, 576, 586, 637, 646], "q = (0, 0, 3/2)": [38, 39, 39, 52, 52, 92, 96, 96, 101, 105, 105, 106, 117, 117, 125, 127, 157, 159, 159, 166, 166, 181, 186, 186, 201, 201, 214, 217, 217, 234, 285, 285, 303, 303, 345, 345, 385, 392, 444, 458, 458, 475, 475, 517, 517, 601, 651, 666]}, "dispersion_cm-1": {"(ζ, 0, 0)": {"ζ = 0": [0, 0, 0, 18, 75, 79, 79, 83, 105, 105, 109, 113, 125, 130, 133, 135, 138, 141, 162, 166, 185, 190, 190, 192, 192, 205, 206, 220, 232, 238, 244, 275, 322, 322, 336, 336, 352, 394, 396, 447, 495, 496, 504, 507, 554, 580, 620, 679], "ζ = 3/4*": [20, 43, 56, 61, 70, 82, 86, 89, 94, 96, 100, 110, 115, 121, 123, 139, 149, 159, 164, 169, 172, 183, 186, 197, 202, 215, 219, 232, 241, 263, 268, 276, 300, 308, 336, 349, 365, 395, 401, 458, 472, 476, 505, 517, 538, 594, 637, 660], "ζ = 3/2": [-11, 25, 47, 58, 71, 76, 77, 85, 88, 103, 105, 108, 130, 131, 139, 142, 142, 151, 159, 170, 176, 177, 188, 204, 212, 222, 239, 244, 256, 260, 268, 273, 282, 324, 327, 340, 364, 393, 401, 443, 482, 494, 500, 506, 568, 587, 623, 655]}, "(ζ, ζ, 0)": {"ζ = 0": [0, 0, 0, 18, 75, 79, 79, 83, 105, 105, 109, 113, 125, 130, 133, 135, 138, 141, 162, 166, 185, 190, 190, 192, 192, 205, 206, 220, 232, 238, 244, 275, 322, 322, 336, 336, 352, 394, 396, 447, 495, 496, 504, 507, 554, 580, 620, 679], "ζ = 1/3*": [11, 54, 57, 64, 64, 72, 72, 84, 88, 101, 111, 113, 124, 124, 134, 145, 146, 154, 164, 166, 176, 181, 192, 201, 211, 229, 237, 247, 253, 266, 266, 276, 292, 316, 334, 348, 357, 389, 399, 451, 480, 486, 495, 503, 582, 584, 639, 639], "ζ = 1/2": [-11, 25, 47, 58, 71, 76, 77, 85, 88, 103, 105, 108, 130, 131, 139, 142, 142, 151, 159, 170, 176, 177, 188, 204, 212, 222, 239, 244, 256, 260, 268, 273, 282, 324, 327, 340, 364, 393, 401, 443, 482, 494, 500, 506, 568, 587, 623, 655]}, "(0, 0, ζ)": {"ζ = 0": [0, 0, 0, 44, 75, 75, 79, 79, 105, 105, 105, 109, 130, 130, 133, 133, 138, 138, 162, 162, 185, 190, 190, 192, 192, 205, 205, 220, 220, 232, 275, 275, 322, 322, 336, 336, 388, 394, 443, 447, 447, 496, 496, 507, 507, 616, 620, 680], "ζ = 3/4*": [23, 23, 39, 57, 63, 63, 89, 91, 98, 105, 105, 117, 121, 124, 126, 131, 149, 150, 163, 168, 170, 183, 187, 192, 192, 209, 209, 217, 221, 233, 278, 280, 309, 316, 341, 343, 388, 392, 444, 450, 452, 484, 486, 513, 513, 605, 637, 675], "ζ = 3/2": [38, 39, 39, 52, 52, 92, 96, 96, 101, 105, 105, 106, 117, 117, 125, 127, 157, 159, 159, 166, 166, 181, 186, 186, 201, 201, 214, 217, 217, 234, 285, 285, 303, 303, 345, 345, 385, 392, 444, 458, 458, 475, 475, 517, 517, 601, 651, 666]}}, "density_of_states": {"bin_width_cm-1": 40, "percent_of_modes": [3, 10, 13, 12, 11, 9, 8, 4, 6, 5, 1, 4, 7, 1, 3, 2, 2], "percent_imaginary": 0.2}, "mean_frequency_cm-1": null, "zero_point_energy_meV_per_atom": null, "vibrational_entropy_J_per_K_mol_atoms": null, "isochoric_heat_capacity_J_per_K_mol_atoms": null}, "ground_state": {"method": "r²SCAN", "program": "our DFT code", "energy_above_hull_meV_per_atom": 24, "magnetic_order_without_4f_moments": "none"}, "notes_on_the_results": {"notes": ["There are imaginary modes at 1 of the 4 wavevectors that were calculated. The lowest calculated mode is 11i cm⁻¹ at q = (0, 1/2, 1). It has 93% of its kinetic energy on Ba, and moves the atoms mostly along c. Ba moves furthest. So the crystal would probably distort at 0 K, unless zero-point motion prevents it. Heat can make such a structure stable, which harmonic phonons can't show.", "The sums over the modes don't count as values, since they need every mode to be real. With every imaginary mode, which is 0.2% of all, taken as a real one of the same size, the sums over the zone give a mean frequency of 250 cm⁻¹, a zero-point energy of 46.6 meV per atom, and at 298 K an entropy of 29.0 and a heat capacity of 21.4 J/(K·mol of atoms).", "The remaining notes are on the crystal's structure and ground state.", "The crystal's relaxation began in space group R3 with 16 atoms in the primitive cell, and ended within 0.03 Å of the higher symmetry of space group R32.", "The crystal lies 24 meV per atom above another structure of this formula, one from our own calculations in space group R-3c."]}, "run_times": {"this_property": ["Our DFT code, r²SCAN single point, 19 runs (16 atoms, 4×4×4 k-mesh): 18 to 33 s each on 4 vCPUs (AMD EPYC), summing to 9.2 min.", "Our DFT code, r²SCAN single point, 59 runs (32 atoms, 32 k-points): 14 to 48 s each on 16 vCPUs, summing to 21 min.", "Our DFT code, r²SCAN DFPT permittivity and Born charges with their ground state (16 atoms, 49 k-points, 64-point k-mesh for the field's response in a reduced basis): 2.2 min on 16 vCPUs (AMD EPYC).", "phonopy, phonon spectrum and thermal properties from given force constants (16 atoms): 4 s on 4 vCPUs (AMD EPYC).", "phonopy, phonon density of states from given force constants (16 atoms): 3 s on 4 vCPUs (AMD EPYC).", "phonopy, phonon dispersion from given force constants (16 atoms): 2 s on 4 vCPUs (AMD EPYC).", "Together these used 6.7 vCPU-hours."]}}